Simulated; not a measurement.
{"formula": "SrAgZn", "space_group": "Imm2", "property": "surface energy and work function", "of": {"face": "(0 1 1)", "terminations": ["SrAg, with Zn at 1.07 Å beneath it as cut", "Sr, with Zn at 0.17 Å beneath it as cut"]}, "method": {"name": "r²SCAN on a slab", "program": "dft", "known_error": "In our r²SCAN tests, work functions were 0.2 eV too low on average and up to 0.7 (37 faces of 16 crystals), and five elements' mean surface energies within 21% of measurement; compounds' are untested."}, "notes": ["The surface stress is rough: in our test on one face of a metal, it went from 0.8 to 1.9 N/m with the mesh and the thickness.", "The cut breaks 11.4 Sr–Ag (3.33 to 3.46 Å), 11.4 Sr–Sr (4.01 to 4.02 Å), 11.4 Sr–Zn (3.39 to 3.56 Å) and 3.8 Ag–Zn (2.79 Å) bonds per nm², for the two new faces together.", "The slab's two sides differ, so its energy and stress are their means, and any pair of numbers is in the order of the terminations.", "The slab is bare and stoichiometric. A learned potential (PET-OMat) chose its cut and starting positions, from which r²SCAN relaxed it, with its middle held. A reconstruction may have been missed, and no other thickness was tried."], "structure": {"cell": {"a": 4.69, "b": 7.884, "c": 7.992}, "sites": [["Sr", "2a", 0, 0, 0], ["Sr", "2b", 0, 0.5, 0.0918], ["Ag", "4d", 0, 0.1989, 0.3838], ["Zn", "4d", 0, 0.3164, 0.7134]], "relaxed_in": "r²SCAN", "starting_structure": "a calculated one from the Open Quantum Materials Database", "slab": {"atoms": 18, "thickness_A": 16.8, "surface_cell": {"a": 4.69, "b": 6.08, "gamma": 67.3}}}, "values": {"mean_surface_energy_J_per_m2": 0.54, "work_function_eV": [2.59, 2.47], "mean_tensile_surface_stress_averaged_over_directions_N_per_m": 0.5, "outer_atoms_move_out_from_slab_middle_A": [{"Sr": 0.03, "Ag": -0.36}, {"Sr": 0.05}]}, "ground_state": {"method": "r²SCAN", "program": "dft", "energy_above_hull_meV_per_atom": 11, "magnetic_order": "none"}, "run_times": {"this_property": ["The learned potential PET-OMat, first guess at the structure, which DFT may not use (6 atoms): 12 s on 4 vCPUs (AMD EPYC).", "The learned potential PET-OMat, screening and relaxations of candidate slabs, 3 runs (at most 112 atoms): from 36 s (1 face) to 2.3 min (12 faces) on 16 vCPUs, summing to 3.8 min.", "r²SCAN relaxation in a fixed cell, 6 runs (cell with vacuum): from 34 s (18 atoms, 64 k-points, 4 steps) to 3.8 min (48 atoms, 20 k-points, 6 steps) on 16 vCPUs (Intel Xeon), summing to 12 min.", "r²SCAN single point, 12 runs: from 23 s (6 atoms, 1,377 k-points) to 3.5 min (48 atoms, 45 k-points, cell with vacuum) on 16 vCPUs, summing to 17 min.", "Together these used 8.9 vCPU-hours.", "These runs were for 6 cuts of its faces together."]}}